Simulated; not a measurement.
{"formula": "GeSi2O6", "space_group": "C2/c", "property": "band gap under pressure", "method": {"name": "r²SCAN, from cells of slightly less and more volume with the shape and atoms relaxed, at 0 K", "program": "dft", "known_error": "In our tests of r²SCAN on nine mostly stiff crystals without moments, the gap's dE/d ln V was on average 1.0 eV from the measured one and its dE/dP 7 meV per GPa, though a soft crystal's error per GPa can be many times that."}, "notes": ["The remaining notes are on the crystal's structure and ground state.", "The gap in r²SCAN is typically 20 to 30% too narrow, by our tests."], "caution": "Some of these results are doubtful; see the notes after them.", "values": {"gap_slope_with_pressure_meV_per_GPa": 2.9, "gap_slope_with_log_volume_eV": -0.06, "least_direct_gap_slope_with_log_volume_eV": null, "hydrostatic_bulk_modulus_GPa": 22.1}, "structure": {"cell": {"a": 10.458, "b": 10.718, "c": 5.202, "beta": 120.38}, "sites": [["Ge", "4e", 0, 0.2088, 0.25], ["Si", "8f", 0.2117, 0.4201, 0.2928], ["O", "8f", 0.1145, 0.1161, 0.5543], ["O", "8f", 0.1092, 0.297, 0.1539], ["O", "8f", 0.1745, 0.4807, 0.5319]], "relaxed_in": "r²SCAN", "starting_structure": "a calculated one from the Alexandria database"}, "ground_state": {"method": "r²SCAN", "program": "dft", "energy_above_hull_meV_per_atom": 42, "band_gap_eV": 5.4, "magnetic_order": "none"}, "notes_on_the_results": {"notes": ["With 2% less and more volume (steps of 0.02 in ln V), and the shape and atoms relaxed, the pressure changes by +0.49 and −0.39 GPa, which is a bulk modulus of 22.1 GPa. Each 1% of volume changes a by 0.27%, b by 0.61% and c by 0.11%, and the angles too.", "The r²SCAN gap changes by +3 meV when squeezed and by 0 meV when stretched, so dE/d ln V is −0.06 eV and dE/dP is 2.9 meV per GPa. The two sides differ, so that slope is rough.", "The least direct gap changes by +14 meV when squeezed and by −5 meV when stretched. Those make no single slope. The squeezed side alone gives a dE/d ln V of −0.68 eV and the stretched side −0.25, and neither counts as a result.", "A slope of under 1 eV in the volume is within the method's error, so even its sign is unsure.", "The remaining notes are on the crystal's structure and ground state.", "The crystal's relaxation moved far from the starting structure."]}, "run_times": {"this_property": ["r²SCAN relaxation in a fixed cell, 9 runs (18 atoms, 168 k-points): from 11 s (5 steps) to 23 s (6 steps) on 16 vCPUs (AMD EPYC), summing to 2.6 min.", "r²SCAN single point with band energies, 3 runs (18 atoms, 45 k-points): from 6 s (bands at 39 k-points) to 8 s (bands at 60 k-points) on 16 vCPUs (AMD EPYC), summing to 20 s.", "Together these used 47 vCPU-minutes."]}}